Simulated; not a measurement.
{"formula": "Lu2Si2O7", "space_group": "P4_32_12", "property": "Seebeck coefficient against doping and temperature", "of": {"carriers": "electrons"}, "method": {"name": "Boltzmann equation at a constant relaxation time, on r²SCAN's bands with spin–orbit coupling", "program": "The DFT code and BoltzTraP2 26.3.1", "known_error": "In our only tests with gaps over 1 eV in r²SCAN, on three oxides and TiCoSb, whose gaps reach 2.2 eV, it fell short of all 14 measured coefficients, typically by a third. Our checks add no k-points between the lines that a note describes, so a value can occasionally be off by several times what they show, above all where many bands cross near an edge, as in a supercell."}, "notes": ["Each mass is that of one parabolic band with as many electrons and the same conductivity or Seebeck coefficient.", "The values without an axis are for grains of all orientations side by side.", "While one sign of carrier conducts, the coefficient depends on how the relaxation time changes with energy, and not on its length. The second set of values has scattering in proportion to the density of states, which in doped crystals missed measurements by more, nearly always falling short, and sometimes had the wrong sign.", "The highest power factor is sought among the dopings of 10¹⁷ to 10²¹ per cm³ that give the coefficient the carriers' own sign, and leave the Fermi level within 0.5 eV of the gap.", "Doping only moves the Fermi level in the static crystal's bands, which is crude at 10²¹ per cm³. Phonon drag and polarons are left out, and whether the crystal can be so doped or so heated isn't calculated.", "The remaining notes are on the crystal's structure and ground state.", "A real form can lie above another if it is made at high pressure or temperature. DFT can also misrank two forms, as r²SCAN puts rutile above anatase, and hcp Co above bcc.", "The gap in r²SCAN is typically 20 to 30% too narrow, by our tests."], "caution": "The crystal's structure or ground state is in some doubt; see the notes after the results.", "structure": {"cell": {"a": 6.556, "c": 11.953}, "sites": [["Lu", "8b", 0.1247, 0.3523, 0.3841], ["Si", "8b", 0.0987, 0.1528, 0.8721], ["O", "4a", 0.185, 0.185, 0], ["O", "8b", 0.0286, 0.0684, 0.6248], ["O", "8b", 0.0535, 0.6649, 0.3238], ["O", "8b", 0.1385, 0.3058, 0.2017]], "relaxed_in": "r²SCAN", "starting_structure": "a measured one from the Crystallography Open Database"}, "values": {"net_doping_per_cm3": [1e+18, 1e+19, 1e+20, 1e+21], "seebeck_coefficient_microvolt_per_K": {"300 K": [-400, -210, -66, -24], "600 K": [-491, -295, -123, -48], "900 K": [-550, -353, -172, -70]}, "seebeck_coefficient_with_scattering_by_density_of_states_microvolt_per_K": {"300 K": [-352, -165, -33, 28], "600 K": [-435, -240, -68, 41], "900 K": [-485, -288, -102, 35]}, "seebeck_coefficient_by_axis_microvolt_per_K": {"a": {"300 K": [-398, -208, -63, -19], "600 K": [-486, -290, -115, -43], "900 K": [-541, -344, -161, -67]}, "c": {"300 K": [-402, -212, -71, -28], "600 K": [-498, -303, -133, -51], "900 K": [-562, -365, -185, -72]}}, "conductivity_over_relaxation_time_1e18_per_ohm_m_s": {"300 K": [0.056, 0.55, 4.9, 21], "600 K": [0.051, 0.5, 4.5, 20], "900 K": [0.043, 0.43, 3.8, 19]}, "conductivity_over_relaxation_time_by_axis_1e18_per_ohm_m_s": {"a": {"300 K": [0.051, 0.5, 4.3, 14], "600 K": [0.045, 0.45, 3.8, 14], "900 K": [0.037, 0.37, 3.2, 13]}, "c": {"300 K": [0.066, 0.65, 6.1, 36], "600 K": [0.062, 0.62, 5.7, 34], "900 K": [0.056, 0.55, 5.1, 30]}}, "fermi_level_above_the_conduction_band_bottom_eV": {"300 K": [-0.05, 0.01, 0.15, 0.46], "600 K": [-0.17, -0.04, 0.13, 0.44], "900 K": [-0.31, -0.13, 0.09, 0.41]}, "conductivity_mass_in_electron_masses": {"300 K": [0.5, 0.51, 0.58, 1.3], "600 K": [0.55, 0.56, 0.63, 1.4], "900 K": [0.65, 0.66, 0.73, 1.5]}, "seebeck_mass_in_electron_masses": {"300 K": [0.48, 0.48, 0.49, 0.8], "600 K": [0.49, 0.49, 0.5, 0.8], "900 K": [0.52, 0.52, 0.54, 0.8]}, "highest_power_factor_over_relaxation_time_1e10_W_per_m_K2_s": {"300 K": 2.8, "600 K": 6.9, "900 K": 11}, "doping_at_that_power_factor_per_cm3": {"300 K": 3e+19, "600 K": 7e+19, "900 K": 1e+20}, "seebeck_coefficient_at_that_power_factor_microvolt_per_K": {"300 K": -138, "600 K": -148, "900 K": -151}, "gap_of_these_bands_eV": 5.77}, "ground_state": {"method": "r²SCAN", "program": "dft", "energy_above_hull_meV_per_atom": 9, "magnetic_order": "none"}, "notes_on_the_results": {"notes": ["The bands have a gap of 5.77 eV, against a gap of 5.88 eV without spin–orbit coupling.", "Within 0.3 eV of their bottom, the conduction bands have minima at Γ (one valley).", "The sums count the calculated bands' states within 1.2 eV of the band edges, with BoltzTraP2's limit on the Fermi function's argument (fd._FD_XMAX) set to 60. For the second set, our script finds the mean squared velocity at each energy in bins of 0.005 meV, on up to eight randomly shifted k-meshes.", "BoltzTraP2 interpolated the bands from 279 k-points that symmetry leaves distinct, and misses further points near the edges by about 1 meV. The crystal's lattice planes lie up to 12.0 Å apart, so each k-point near a band edge was put on a line of 16 across the zone, at right angles to those planes. As a check, the sums were repeated with lines of half as many, and with a Fourier series that is smoother from one line to the next, each time with other random shifts. That changes the given tables of Seebeck coefficients and conductivities by 2% or less, with a coefficient's size taken as at least 86 μV/K and at most 500.", "The remaining notes are on the crystal's structure and ground state.", "The crystal lies 9 meV per atom above another structure of this formula, a measured one (COD 8100597) in space group C2/m."]}, "run_times": {"this_property": ["r²SCAN+SOC single point with band energies, 3 runs (44 atoms, 16 k-points): from 79 s (bands at 16 k-points) to 3.4 min (bands at 66 k-points) on 16 vCPUs, summing to 6.7 min.", "r²SCAN+SOC single point with band energies, 3 runs (44 atoms, 16 k-points, bands at 73 k-points): 5.4 to 17 min each on 16 vCPUs (Intel Xeon), summing to 32 min.", "BoltzTraP2, band interpolation and Boltzmann transport, 3 runs (44 atoms, 118 bands): from 81 s (151 irreducible k-points) to 98 s (279 irreducible k-points) on 4 vCPUs (AMD EPYC), summing to 4.5 min.", "BoltzTraP2, band interpolation and search for valleys (44 atoms, 118 bands, 66 irreducible k-points): 3 s on 4 vCPUs (AMD EPYC).", "Together these used 11 vCPU-hours."]}}